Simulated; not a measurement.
{"formula": "InRuO4", "space_group": "P2_1/c", "property": "barrier to an ion's migration", "of": {"ion": "O", "charge": -2, "mechanism": "vacancy", "path": "the easiest"}, "method": {"name": "r²SCAN in a supercell, on paths from nudged elastic bands in the learned potential PET-OMat", "program": "The DFT code, with UPET 0.3.1 and ASE 3.30 for the paths", "known_error": "For doubly charged ions in magnets we have compared only two barriers with measurements, and r²SCAN+U was within the measured range for Co in CoO, and 0.4 eV above it for Ni in NiO, where half of that came from a saddle that ended in a higher electronic state."}, "notes": ["The barrier is the least energy, above the lowest form of one isolated vacancy, at which the hops that were found join into an endless path. The energy to make the vacancy, its binding to other defects, and zero-point motion are left out.", "The supercell has 96 atoms and repeats every 11.0 Å, with the crystal's lattice held. The vacancy is made by removing O²⁻, against a uniform background charge, so no polaron goes with it.", "The potential's own figures and the size corrections come from structures that the learned potential PET-OMat relaxed and DFT didn't. The potential was trained on PBE, and has no notion of charge.", "Each energy has its own size correction, for the strain between the defect and its periodic copies, which the potential finds in a cell of 288 atoms.", "An element's sites are numbered in the order in which the structure lists them.", "The search follows a limited number of forms and hops, and can miss a lower path.", "Fixed settings of the search for hops, unless a run says otherwise: BFGS relaxes the defect's forms to 0.015 eV/Å or for 150 steps, whichever comes first. Each hop is first relaxed halfway along, in up to 5 of the roomiest ways past the atoms in between. Only hops that may bear on a barrier, and a few more, get a band, by one of those ways. Another way gets one only if its middle lies below that band's top, so a lower way can be missed. A band starts with 5 to 9 images between its ends, and has springs of 1 eV/Å² and the improved tangent. FIRE moves it to 0.3 eV/Å or for 25 steps, and then, with its top image climbing and looser limits for the others, to 0.04 eV/Å or for 80 steps. A band that passes a resting place is split there. A top image that hasn't settled is then moved on its own, by BFGS. A hop is given up if its ends relax to other places, if over 0.12 eV/Å is left on its top image, or if an atom jumps over 2.2 Å between images. In a larger cell BFGS relaxes each form and saddle to 0.01 eV/Å or for 110 steps, with a saddle kept from moving along its unstable mode, or along its band if none is found. It counts as lost there if its fastest atom's distance to one of its 4 nearest neighbours changes by over 0.3 Å. Any band still running 120 minutes into the search is stopped, and so is any relaxation at 180 minutes.", "Fixed settings of the denser bands in PET-OMat: up to 12 hops that still have no saddle, and may decide the easiest path or the barrier that was asked for, get such bands from two starts, and keep the lower. Those have 7 to 35 images between their ends, whatever number the run has set, and springs of 5 eV/Å². FIRE moves them whole for up to 250 steps, and only then do their top images climb, by BFGS. They are given up 220 minutes into the search, and in this potential the search's other two limits on time are 180 minutes longer than usual.", "Fixed settings of DFT's correction of a hop: it takes up to 10 quasi-Newton steps, which start from the potential's force constants and move no atom over 0.2 Å. They end once the next is predicted to change the energy by under 0.02 eV, or 0.06 after the last that is allowed, and that change is added. A saddle whose first forces reach 0.15 eV/Å (rms) is also tested by a step off it, if any step is left.", "The remaining notes are on the crystal's structure and ground state.", "r²SCAN can choose the wrong magnetic order, or give one to a crystal that really has none."], "caution": "Some of these results are doubtful; see the notes after them.", "structure": {"cell": {"a": 5.678, "b": 4.74, "c": 5.579, "beta": 110.56}, "sites": [["In", "2a", 0, 0, 0], ["Ru", "2d", 0.5, 0, 0.5], ["O", "4e", 0.1721, 0.1656, 0.377], ["O", "4e", 0.3704, 0.7123, 0.679]], "relaxed_in": "r²SCAN", "starting_structure": "a calculated one from the Alexandria database"}, "values": {"barrier_eV": 0.69, "path_crosses_the_crystal": "in the bc plane", "hops_calculated_in_DFT": [{"between": "O1 and O2", "length_Å": 2.72, "saddle_above_the_lowest_form_eV": 0.59}, {"between": "O1 and O2", "length_Å": 2.56, "direction": "along ⟨1 2 −1⟩", "saddle_above_the_lowest_form_eV": 0.69}, {"between": "O2 and O2", "length_Å": 2.81, "direction": "in the bc plane", "saddle_above_the_lowest_form_eV": 1.03}], "energy_above_the_lowest_form_eV": {"O1": 0.0, "O2": 0.0}, "neighbours_of_the_moving_ion": {"at_the_limiting_saddle": "1 Ru at 1.78 Å and 1 In at 1.99 Å", "nearest_other_atom_there": "O at 2.40 Å", "nearest_Ru_there_had_they_not_moved": "1.56 Å", "nearest_Ru_when_it_is_on_its_lattice_site": "2 at 1.97 Å"}, "size_correction_in_the_barrier_eV": -0.05, "by_the_learned_potential_alone": {"barrier_eV": 0.92, "energies_along_the_limiting_hop_without_size_correction_eV": [0.0, 0.38, 0.8, 0.97, 0.86, 0.42, 0.13], "limiting_hop_bows_by_Å": 0.4}}, "ground_state": {"method": "r²SCAN", "program": "dft", "energy_above_hull_meV_per_atom": 5, "magnetic_order": "antiferromagnetic"}, "notes_on_the_results": {"notes": ["As the potential relaxes it, without DFT, the vacancy is lowest at O1. It is 0.13 eV higher at O2.", "The path that was followed crosses the crystal along c. With other hops, which only the potential followed here and puts no higher than the limiting one, a path crosses the crystal in the bc plane.", "The supercell's net moment is 0.0 μB with the vacancy at rest, and 0.0 at the saddle. Each was started from one pattern of spins, and other states of the spins or orbitals, which weren't searched, could shift the barrier.", "On the potential's vacancy and saddle, r²SCAN found forces of 0.31 eV/Å (rms). Relaxing them in r²SCAN moved atoms by up to 0.17 Å. That took 2 steps for the vacancy and 3 steps for the saddle.", "Of 20 candidate hops, the potential has a finished band for 10. With no correction for the cell's size, it has the limiting hop's top at 0.97 eV. The lowest hops that this calculation left to the potential are one from O1 to O2, of 2.78 Å, with its top at 0.74 eV; one from O2 to O2, of 2.76 Å, at 1.12 eV; one from O1 to O1, of 2.90 Å in the bc plane, at 1.18 eV. Those with no finished band include one from O1 to O2, of 3.08 Å, whose roughly relaxed middle lies at 1.81 eV.", "Joining hops into one network in all three directions takes 1.78 eV, by a calculation that rests partly on structures which only the potential relaxed.", "To the potential this lattice is squeezed, with a mean pressure of 5.8 GPa, which can shift its own values. PET-OMat takes no spins as input, and learned mostly from parallel ones.", "In the supercell the potential has 0.97 eV for the saddle that limits its own easiest path, and on the same structures, with no atom moved, a second potential, MACE-MPA-0, has 0.98 eV.", "The remaining notes are on the crystal's structure and ground state.", "Without a U, the gap in r²SCAN of a compound with moments on an open d shell can be several times too narrow.", "The ground state leaves out spin–orbit coupling, which is strong on Ru, and can change or remove the moments, and with them the order and any gap."]}, "run_times": {"this_property": ["The learned potential PET-OMat, relaxations and nudged elastic bands for a vacancy's hops, then single points of the smaller cell in MACE-MPA-0 (95 atoms, at least 10 paths, minima and saddles relaxed again with 287 atoms): 8.4 min on 16 vCPUs (AMD EPYC).", "The learned potential PET-OMat, finite-difference Hessian to precondition DFT's steps, 5 runs (95 atoms): 58 to 96 s each on 4 vCPUs, summing to 6.9 min.", "r²SCAN single point, 21 runs (95 atoms, 5 k-points, spin-polarised, charged cell): 27 to 58 s each on 16 vCPUs (AMD EPYC), summing to 13 min.", "Together these used 6.3 vCPU-hours."]}}